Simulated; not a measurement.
{"material": "amorphous Zr₆₆Ti₃₄ oxide", "nominal_atomic_percent": {"O": 66.67, "Ti": 11.33, "Zr": 22.0}, "how_its_cells_were_made": "The learned potential PET-MAD-S 1.6 cooled 6 melts of about 100 atoms (starting temperature 3600 to 4100 K) at 79 to 89 K/ps, with its pressure corrected to DFT's, to 45% of their starting temperature, and then to 300 K in a few ps. VASP, in r²SCAN+rVV10 without spin, then relaxed each glass's atoms and volume at 0 K. Springs kept the hot anions from pairing. So fast a quench leaves more disorder than a real glass has, and the composition may really crystallise or unmix.", "cell": "Number 4 of 6. One cell's values scatter about the glass's.", "atoms_in_the_cell": {"O": 66, "Ti": 11, "Zr": 22}, "structure": {"method": "A learned potential's quench, last relaxed in r²SCAN+rVV10 by our DFT code.", "cubic_cell_side_angstrom": 10.609, "positions_angstrom": {"O": [[7.42, 10.01, 4.97], [6.07, 3.21, 6.33], [2.61, 6.13, 5.47], [6.56, 9.8, 2.39], [10.02, 10.02, 4.44], [0.51, 2.52, 6.67], [1.29, 5.69, 8.07], [0.55, 6.86, 1.22], [10.07, 4.51, 2.73], [2.09, 4.22, 3.56], [8.81, 3.02, 0.55], [3.2, 3.31, 5.82], [1.88, 10.47, 2.13], [6.07, 2.85, 1.07], [6.2, 10.29, 9.66], [1.65, 0.89, 4.52], [0.19, 7.9, 8.93], [5.23, 5.99, 5.24], [6.08, 7.65, 0.44], [8.28, 7.58, 4.44], [10.03, 2.04, 4.13], [4.37, 0.92, 4.84], [5.27, 7.65, 8.27], [3.26, 4.62, 0.88], [10.15, 1.61, 8.98], [0.24, 1.96, 1.7], [5.64, 0.91, 7.33], [7.25, 5.28, 0.45], [7.65, 5.06, 3.11], [2.66, 6.88, 9.95], [3.68, 8.74, 1.3], [0.89, 4.08, 10.57], [3.17, 1.03, 7.43], [8.25, 4.62, 5.58], [7.98, 6.84, 7.46], [9.59, 4.58, 8.12], [4.52, 9.16, 6.36], [2.24, 3.22, 8.26], [7.14, 2.42, 3.97], [10.22, 7.6, 6.49], [0.37, 7.16, 3.79], [1.73, 1.31, 10.07], [4.73, 3.73, 3.67], [3.45, 9.58, 9.25], [0.19, 5.39, 5.55], [8.27, 1.67, 6.49], [2.33, 8.13, 7.08], [8.82, 6.76, 9.75], [10.32, 9.29, 2.1], [6.9, 4.54, 8.69], [7.0, 9.37, 7.61], [5.3, 6.21, 2.53], [8.83, 0.66, 2.42], [2.15, 8.72, 4.48], [2.7, 6.55, 2.44], [9.29, 10.07, 7.2], [3.88, 5.13, 7.59], [7.5, 2.2, 9.03], [4.28, 0.73, 0.57], [8.4, 7.63, 1.8], [4.36, 3.06, 9.51], [3.08, 2.29, 2.01], [8.85, 9.83, 10.2], [1.08, 10.59, 7.01], [1.32, 9.14, 0.03], [4.89, 5.66, 9.92]], "Ti": [[1.39, 1.51, 8.1], [9.82, 6.41, 8.15], [7.17, 3.45, 10.34], [4.28, 2.68, 0.73], [2.56, 10.54, 0.34], [5.22, 9.73, 8.07], [10.61, 2.48, 10.57], [7.07, 6.36, 1.84], [0.19, 0.49, 2.93], [1.13, 7.34, 5.48], [2.02, 8.26, 9.0]], "Zr": [[2.9, 4.86, 9.38], [6.43, 4.33, 4.62], [8.8, 2.67, 2.71], [9.89, 8.23, 0.18], [3.71, 5.45, 3.83], [10.12, 0.87, 5.86], [4.18, 6.97, 6.72], [8.33, 8.54, 6.3], [6.73, 6.49, 9.24], [9.39, 5.82, 4.2], [2.8, 10.22, 5.82], [8.12, 0.22, 8.71], [5.5, 9.68, 0.83], [6.42, 1.06, 5.39], [4.35, 2.69, 7.47], [1.21, 5.01, 1.8], [3.05, 2.31, 3.96], [8.1, 3.54, 7.34], [1.56, 4.35, 6.57], [4.19, 6.72, 0.84], [1.6, 8.35, 2.41], [8.38, 9.33, 3.13]]}}, "density": {"method": "The volume that VASP's r²SCAN+rVV10 gave after the learned potential's quench.", "known_error": "It was 4% from the measured density (root mean square) in 45 oxide glasses and dense films.", "g_per_cm3": 4.99}, "thermal_conductivity": {"method": "Calculated by the harmonic theory of Allen and Feldman, in r²SCAN+rVV10 without spin, by our plane-wave PAW DFT code. That relaxed the cell's atoms again at its volume, to 0.003 eV/Å, and found its force constants by perturbation theory, at 500 eV and Γ. They were interpolated to 4×4×4 wavevectors, with the long-ranged forces of the Born charges. A mode's diffusivity sums its couplings to the others by the heat flux, and we gave that sum's delta function a Gaussian's standard deviation of 1.2 meV, which is four spacings of the lower half of the modes. The modes have Bose–Einstein statistics, and the structure is frozen at every temperature. Anharmonicity, the long free paths of sound waves, any electrons' heat and a film's interfaces are left out.", "known_error": "It usually reads low, and it failed its check on films. For about 55 bulk oxide glasses at room temperature, it gave a median 0.8 of the measured value, and 0.65 to 1.1 for eight in ten. About a quarter of those were measured as diffusivities, which we multiplied by our own heat capacities. For 19 oxide and nitride films the median was 0.8 too, but that range was 0.5 to 1.6, and it predicted the changes between one laboratory's films no better than assuming none. In–Zn and In–Ga–Zn oxides read 0.45 to 0.75, and no oxide of Hf or Zr could be checked. Other temperatures are nearly unchecked, and the cold values can be much lower still, as Si₃N₄'s was at 100 K.", "at_300_k_w_per_m_k": 1.08, "along_x_y_and_z_at_300_k_w_per_m_k": [1.13, 1.02, 1.08], "by_temperature_w_per_m_k": {"100 K": 0.49, "150 K": 0.716, "200 K": 0.88, "250 K": 0.995, "300 K": 1.08, "400 K": 1.18, "500 K": 1.23, "600 K": 1.27}}, "dielectric_response": {"method": "Perturbation theory in r²SCAN+rVV10 by our DFT code, on a shifted 2×2×2 mesh, with the ions' part from the harmonic modes at Γ. One soft mode can dominate that part in a cell.", "known_error": "These weren't themselves checked against measurements. In 356 oxide cells both constants were a median 2% above those of a method in VASP, whose static constant erred by about 25% against measured oxides. That one was 1.6 to 1.8 times too high for five of nine films with much La or Zr, and only 0.4 to 0.6 of the four highest measured constants, those of Nb₂O₅, SrTa₂O₆, LaLuO₃ and a bismuth borate.", "electronic_dielectric_constant": 5.03, "static_dielectric_constant": 28.6, "mean_born_charges_e": {"O": -2.62, "Ti": 5.07, "Zr": 5.31}}, "run_times": ["r²SCAN+rVV10 relaxation, perturbation theory with a field and Allen–Feldman sums in our DFT code (99 atoms): 545 s on 16 vCPUs (AMD EPYC)."]}